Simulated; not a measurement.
{"material": "amorphous Si₅₀Al₂₉Hf₂₁ oxide", "nominal_atomic_percent": {"Al": 10.16, "Hf": 7.36, "O": 64.97, "Si": 17.51}, "how_its_cells_were_made": "The learned potential PET-MAD-S 1.6 cooled 6 melts of about 98 atoms (starting temperature 3700 to 4500 K) at 81 to 99 K/ps, with its pressure corrected to DFT's, to 45% of their starting temperature, and then to 300 K in a few ps. VASP, in r²SCAN+rVV10 without spin, then relaxed each glass's atoms and volume at 0 K. Springs kept the hot anions from pairing. So fast a quench leaves more disorder than a real glass has, and the composition may really crystallise or unmix.", "cell": "Number 6 of 6. One cell's values scatter about the glass's.", "atoms_in_the_cell": {"Al": 10, "Hf": 7, "O": 63, "Si": 17}, "structure": {"method": "A learned potential's quench, last relaxed in r²SCAN+rVV10 by our DFT code.", "cubic_cell_side_angstrom": 10.665, "positions_angstrom": {"Al": [[9.52, 0.01, 0.28], [5.38, 7.35, 3.3], [2.55, 7.21, 1.76], [2.83, 6.92, 4.54], [7.39, 9.02, 9.87], [6.26, 4.29, 2.7], [0.36, 8.53, 7.92], [7.28, 9.22, 4.04], [1.76, 0.03, 9.08], [5.33, 8.26, 8.49]], "Hf": [[0.94, 4.67, 3.43], [0.5, 2.31, 0.64], [1.27, 5.06, 10.29], [9.04, 5.02, 5.73], [6.4, 5.12, 8.0], [5.0, 5.76, 0.22], [9.37, 3.79, 8.57]], "O": [[6.89, 5.41, 5.98], [4.01, 10.46, 6.69], [6.7, 1.89, 5.44], [7.36, 4.85, 0.11], [9.41, 6.57, 4.46], [1.08, 6.95, 0.63], [10.19, 3.98, 4.5], [4.07, 2.18, 5.96], [9.67, 1.16, 1.73], [4.98, 1.62, 8.38], [5.0, 1.21, 3.59], [2.67, 3.69, 3.08], [5.74, 6.05, 2.04], [2.02, 5.53, 8.53], [7.08, 3.26, 8.43], [0.02, 4.63, 7.07], [2.93, 10.34, 3.58], [1.65, 9.68, 7.47], [8.96, 6.27, 1.79], [3.7, 7.65, 3.01], [1.74, 9.07, 1.62], [0.38, 4.17, 1.58], [9.15, 1.33, 4.57], [1.67, 1.11, 1.77], [9.43, 9.07, 7.84], [9.82, 5.5, 10.04], [4.74, 6.34, 4.7], [0.56, 7.1, 7.05], [6.38, 2.2, 10.63], [0.25, 10.37, 3.5], [3.15, 10.17, 10.02], [0.9, 8.84, 9.59], [7.42, 3.11, 2.12], [3.06, 5.45, 1.0], [2.44, 3.2, 0.36], [2.69, 8.39, 5.41], [7.81, 9.02, 5.63], [8.2, 10.18, 3.01], [5.5, 9.28, 3.86], [8.4, 5.41, 7.84], [8.82, 3.02, 6.59], [8.99, 2.81, 10.47], [5.02, 4.16, 9.51], [4.76, 4.69, 6.86], [7.88, 7.43, 10.37], [8.21, 0.52, 7.01], [2.4, 1.4, 8.11], [2.09, 5.57, 5.6], [5.58, 9.15, 10.03], [5.64, 6.64, 9.12], [3.86, 8.13, 7.7], [5.36, 3.79, 4.32], [0.49, 3.4, 9.48], [8.05, 10.53, 10.16], [9.91, 9.09, 0.93], [3.85, 7.71, 0.44], [7.55, 5.05, 3.68], [6.93, 8.93, 8.06], [4.62, 10.12, 1.58], [7.2, 7.59, 3.37], [1.62, 6.52, 3.21], [0.3, 0.66, 10.03], [4.88, 3.83, 1.55]], "Si": [[5.38, 5.06, 5.45], [9.47, 0.46, 3.23], [3.27, 3.83, 1.6], [0.63, 8.5, 0.47], [8.13, 9.56, 7.08], [5.23, 2.17, 4.86], [4.48, 10.38, 3.16], [4.19, 9.34, 0.22], [3.04, 9.14, 6.75], [7.59, 3.12, 0.56], [8.34, 6.4, 3.28], [3.77, 1.29, 7.32], [5.76, 2.69, 9.25], [1.62, 10.44, 2.64], [8.25, 1.68, 5.88], [1.3, 5.68, 7.05], [8.56, 6.08, 0.23]]}}, "density": {"method": "The volume that VASP's r²SCAN+rVV10 gave after the learned potential's quench.", "known_error": "It was 4% from the measured density (root mean square) in 45 oxide glasses and dense films.", "g_per_cm3": 4.11}, "thermal_conductivity": {"method": "Calculated by the harmonic theory of Allen and Feldman, in r²SCAN+rVV10 without spin, by our plane-wave PAW DFT code. That relaxed the cell's atoms again at its volume, to 0.003 eV/Å, and found its force constants by perturbation theory, at 500 eV and Γ. They were interpolated to 4×4×4 wavevectors, with the long-ranged forces of the Born charges. A mode's diffusivity sums its couplings to the others by the heat flux, and we gave that sum's delta function a Gaussian's standard deviation of 1.5 meV, which is four spacings of the lower half of the modes. The modes have Bose–Einstein statistics, and the structure is frozen at every temperature. Anharmonicity, the long free paths of sound waves, any electrons' heat and a film's interfaces are left out.", "known_error": "It usually reads low, and it failed its check on films. For about 55 bulk oxide glasses at room temperature, it gave a median 0.8 of the measured value, and 0.65 to 1.1 for eight in ten. About a quarter of those were measured as diffusivities, which we multiplied by our own heat capacities. For 19 oxide and nitride films the median was 0.8 too, but that range was 0.5 to 1.6, and it predicted the changes between one laboratory's films no better than assuming none. In–Zn and In–Ga–Zn oxides read 0.45 to 0.75, and no oxide of Hf or Zr could be checked. Other temperatures are nearly unchecked, and the cold values can be much lower still, as Si₃N₄'s was at 100 K.", "at_300_k_w_per_m_k": 0.781, "along_x_y_and_z_at_300_k_w_per_m_k": [0.821, 0.666, 0.855], "by_temperature_w_per_m_k": {"100 K": 0.346, "150 K": 0.503, "200 K": 0.623, "250 K": 0.713, "300 K": 0.781, "400 K": 0.873, "500 K": 0.929, "600 K": 0.965}}, "dielectric_response": {"method": "Perturbation theory in r²SCAN+rVV10 by our DFT code, on a shifted 2×2×2 mesh, with the ions' part from the harmonic modes at Γ. One soft mode can dominate that part in a cell.", "known_error": "These weren't themselves checked against measurements. In 356 oxide cells both constants were a median 2% above those of a method in VASP, whose static constant erred by about 25% against measured oxides. That one was 1.6 to 1.8 times too high for five of nine films with much La or Zr, and only 0.4 to 0.6 of the four highest measured constants, those of Nb₂O₅, SrTa₂O₆, LaLuO₃ and a bismuth borate.", "electronic_dielectric_constant": 2.82, "static_dielectric_constant": 7.35, "mean_born_charges_e": {"Al": 2.82, "Hf": 4.42, "O": -1.83, "Si": 3.29}}, "run_times": ["r²SCAN+rVV10 relaxation, perturbation theory with a field and Allen–Feldman sums in our DFT code (97 atoms): 434 s on 16 vCPUs (AMD EPYC)."]}